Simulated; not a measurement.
{"formula": "BaCuTe2O7", "space_group": "Ama2", "property": "vacancy", "of": {"defect": "Cu vacancy", "charge": 0}, "method": {"name": "r²SCAN supercell, relaxed in a fixed cell", "program": "dft", "known_error": "In 25 pure metals the vacancy's energy was 0.3 eV from the measured one on average and up to 1.1 eV off, and five vacancies other than O's in compounds with a gap were 0.2 to 1.1 eV too low; no alloy or metallic compound was checked, and of magnetic compounds only two oxides, whose O vacancies were 0.3 and 0.9 eV too high."}, "notes": ["Only the neutral defect was calculated, though in a crystal with a gap a charged one may cost less.", "The values leave out spin–orbit coupling.", "The remaining notes are on the crystal's structure and ground state.", "r²SCAN can choose the wrong magnetic order, or give one to a crystal that really has none."], "caution": "The crystal's structure or ground state is in some doubt; see the notes after the results.", "values": {"formation_energy_with_its_atom_put_in_its_element_eV": null, "element_as": null, "change_of_net_moment_muB": null}, "structure": {"cell": {"a": 5.492, "b": 15.6, "c": 7.226}, "sites": [["Ba", "4b", 0.25, 0.2094, 0], ["Cu", "4b", 0.25, 0.1317, 0.4908], ["Te", "4b", 0.25, 0.4224, 0.7407], ["Te", "4b", 0.25, 0.4289, 0.2448], ["O", "4a", 0, 0, 0.1331], ["O", "4b", 0.25, 0.3665, 0.4991], ["O", "4b", 0.25, 0.4811, 0.9738], ["O", "8c", 0.0023, 0.3435, 0.8109], ["O", "8c", 0.0073, 0.1449, 0.6879]], "relaxed_in": "r²SCAN", "starting_structure": "a measured one from the Crystallography Open Database"}, "ground_state": {"method": "r²SCAN", "program": "dft", "energy_above_hull_meV_per_atom": 0, "magnetic_order": "antiferromagnetic"}, "notes_on_the_results": {"notes": ["Its energy isn't settled. It changes the moments of atoms over 5.3 Å away by up to 0.7 μB, so the supercell has left the crystal's magnetic state. In a supercell of 132 atoms that repeats every 11.0 Å, the calculation gave 3.89 eV for the vacancy, against fcc Cu (space group Fm-3m). The cell's net moment changed by 1.00 μB. A lone vacancy's energy in this crystal may be very different, so nothing here counts as a value. A learned potential (PET-OMat) gave DFT its first guess. Four further starting structures for DFT had a new bond between two of the vacancy's anions. One of those gave the lowest form, though those anions moved apart again.", "The remaining notes are on the crystal's structure and ground state.", "Without a U, the gap in r²SCAN of a compound with moments on an open d shell can be several times too narrow."]}, "run_times": {"this_property": ["The learned potential PET-OMat, relaxations of a supercell with a vacancy (131 atoms, 1 defect position): 3.8 min on 16 vCPUs (Intel Xeon).", "r²SCAN relaxation in a fixed cell, 6 runs (4 k-points, spin-polarised): from 2.4 min (132 atoms, 6 steps) to 5.7 min (131 atoms, 17 steps) on 16 vCPUs (AMD EPYC), summing to 26 min.", "r²SCAN single point, 5 runs (spin-polarised): from 17 s (44 atoms, 24 k-points) to 3.6 min (131 atoms, 8 k-points) on 16 vCPUs (AMD EPYC), summing to 10 min.", "r²SCAN single point (44 atoms, 12 k-points, spin-polarised): 16 s on 16 vCPUs (AMD EPYC).", "Together these used 11 vCPU-hours.", "Its runs, timed or not, include those on the perfect crystal, but not any shared ones behind its element's energy."]}}